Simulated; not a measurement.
{"formula": "Tl4Mn3Cl10", "space_group": "I4/mmm", "property": "effective masses", "method": {"name": "r²SCAN+U+rVV10 without spin–orbit coupling or phonons, as the bare bands' conductivity masses, averaged over each edge's carriers at 300 K", "program": "The DFT code and BoltzTraP2 26.3.1"}, "notes": ["A carrier's mass is the harmonic mean over directions.", "The distance to the next band is the least at one k-point, among the states within 0.1 eV of the edge.", "The masses are averaged over magnetic domains.", "Spin–orbit coupling on its heavy atoms can change the masses markedly.", "The moments are held in their order, which a real crystal may have lost at 300 K. Another order, even of nearly the same energy, can halve or double a heavy mass.", "These masses can depend strongly on the U, and with the same U two codes differed by a quarter in one of our tests. Real carriers in such a crystal may hop as small polarons, which are left out.", "The remaining notes are on the crystal's structure and ground state.", "In our tests on five chlorides and bromides, the gap in r²SCAN with a U was up to 1.5 eV too narrow.", "With spin–orbit coupling a gap in r²SCAN+U+rVV10 is usually too narrow, so it needn't be nearer the real one than the gap without.", "r²SCAN+U+rVV10 can choose the wrong magnetic order, or give one to a crystal that really has none."], "caution": "Some of these results are doubtful; see the notes after them.", "structure": {"cell": {"a": 4.984, "c": 35.56}, "sites": [["Tl", "4e", 0, 0, 0.2993], ["Tl", "4e", 0, 0, 0.4316], ["Mn", "2a", 0, 0, 0], ["Mn", "4e", 0, 0, 0.142], ["Cl", "4c", 0, 0.5, 0], ["Cl", "4e", 0, 0, 0.0702], ["Cl", "4e", 0, 0, 0.2114], ["Cl", "8g", 0, 0.5, 0.1384]], "relaxed_in": "r²SCAN+U+rVV10 (U = 1.7 eV on Mn)", "starting_structure": "a calculated one from the Alexandria database"}, "values": {"electron_mass_mₑ": 0.64, "electron_masses_by_direction_mₑ": {"in the ab plane": 0.43, "along c": 13}, "electron_density_of_states_mass_mₑ": 1.7, "effective_density_of_conduction_states_at_300_K_per_cm3": 5.3e+19, "distance_to_the_next_conduction_band_of_its_spin_eV": 0.0, "hole_mass_mₑ": 5.8, "hole_masses_by_direction_mₑ": {"in the ab plane": 8.2, "along c": 3.6}, "hole_density_of_states_mass_mₑ": 4.6, "effective_density_of_valence_states_at_300_K_per_cm3": 2.5e+20, "distance_to_the_next_valence_band_of_its_spin_eV": 0.0}, "ground_state": {"method": "r²SCAN+U+rVV10", "program": "dft", "energy_above_hull_meV_per_atom": 16, "magnetic_order": "antiferromagnetic"}, "notes_on_the_results": {"notes": ["Two bands of one spin meet at the conduction bottom, to within 5 meV.", "The magnetic cell is twice as large as the crystal's primitive cell. That folds the bands, so the next band can be the same one, brought from another wavevector.", "The remaining notes are on the crystal's structure and ground state.", "The ground state's band edges weren't searched for again with spin–orbit coupling, so its gap with that may be too wide."], "on_the_method": {"known_error": "We have no test on magnets or on bands as narrow as its holes', whose masses depend strongly on the functional and the U, and whose real carriers often hop as small polarons."}}, "run_times": {"this_property": ["r²SCAN+U+rVV10 single point with band energies, 8 runs (34 atoms, 60 k-points, spin-polarised): from 61 s (bands at 18 k-points) to 3.5 min (bands at 118 k-points) on 16 vCPUs, summing to 19 min.", "BoltzTraP2, band interpolation and Boltzmann transport (34 atoms, 20 bands, 467 irreducible k-points): 7 s on 4 vCPUs (AMD EPYC).", "Together these used 5.2 vCPU-hours."]}}